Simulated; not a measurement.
{"property": "nucleation of a metal on a surface: a small cluster, flat against heaped", "metal": "Ru", "atoms": 2, "substrate": "bare monoclinic WO₃(001)", "series": ["Ru clusters on bare monoclinic WO₃(001), by the number of atoms", "Clusters of 2 atoms on bare monoclinic WO₃(001), by the metal", "Clusters of 2 Ru atoms, by the substrate"], "slab": "The slab was cut from the bulk crystal, with 4 layers of octahedra, of which the lowest 2 are held. Half of the outer W keep their upright O. Its back is bare and relaxed. Its cell has 128 atoms. The crystal's relaxed lattice is up to 2.5% from the measured one (Acta Cryst. B 25, 1420), and the slab's W planes lie 3 to 4% further apart than in that relaxed crystal. A metal can give electrons to this oxide's low empty band. Its energies would then depend more on the cell, the k-mesh and any self-trapping, which weren't tested here.", "method": "Plane-wave PAW DFT, with a dipole correction, a 2×2 k-mesh and 0.03 eV of Gaussian smearing, from which the energies are extrapolated to none. r²SCAN+rVV10 (cutoff 570 eV) chose the structures. PBEsol (510 eV) and rev-vdW-DF2 (510 eV) relaxed those again wherever they give a value, with no wider search. All are on r²SCAN+rVV10's lattice. HSE06+D3(BJ) (510 eV) gives single points on r²SCAN+rVV10's structures. In the DFT code each final energy had a search for lower electronic states with collinear spins, which doesn't try every magnetic order. There is no spin–orbit, zero-point or thermal term, and no vibrations were calculated. The free atom is in each method's lowest state, which needn't be the real atom's.", "search": "The learned potentials PET-MAD-S v1.6.0 and PET-OMat-S v1.0.0 (with D3) and a third one relaxed 406 random, grown and altered starts, some of them as deep as the lone adatom, and any that split or came within 4.3 Å of its periodic image was dropped. r²SCAN+rVV10 at 450 eV on a 1×1 k-mesh shifted off Γ began to relax 21 of their low structures, and went on with 6, of which 3 had the full settings. A potential also chose some of the relaxations' steps, but every structure here ends on DFT's own forces (at most 0.06 eV/Å, or 0.08 in the other relaxed methods).", "definitions": "A cluster is heaped if an atom sits on top of others, or stands over 1.2 Å above one and clearly further from the slab, so an upright one counts. Any other is called flat, and can be tilted, puckered or even three-dimensional. Either may be a saddle. One under which a bond of the slab has parted counts apart, as reacted. Reactions, alloying and defects weren't searched for. But for their difference, the energies are of the lower of flat and heaped, and a positive binding is a gain.", "known_errors": "This method missed our own marks against measurements. In r²SCAN+rVV10, dimers' binding on metals had a median error of 47% (0.09 eV; always guessing the measured median gives 34%), too strong in 6 of 14, with the right sign in 10 of 11 changes over 0.1 eV. Lone atoms' binding, nearly all on metals, had a median error of 26% (0.53 eV; always guessing the measured median gives 15%), too strong in 21 of 26, with the right sign in 48 of 62 changes over 0.1 eV. Whether the flat cluster of six is the lower gave the observed wetting in 50 of 59 pairs, and wrongly said 'wets' in 9 and 'does not wet' in 0, while guessing that metals alone are wetted gets 50. No nitride, silica or passivated face was among these. A search of twice the effort from another seed, on 25 random pairs of this sort, ended over 0.1 eV lower for 8 of 129 structures and as much higher for 1 (by at most 1.2 eV, or 11% of that one's binding against free atoms). It found 6 forms that the first hadn't, and missed 3. With a denser mesh (and a metal one layer thicker) or a wider sheet, the binding per atom of 12 clusters of four against free atoms moved by at most 0.09 eV (2%). Heaped less flat moved by at most 0.11 eV (10% of its mean size), but for one case whose new search missed the lowest heap, by 2.0 eV.", "doubts": ["Some of these results are doubtful; see the notes after them."], "energies_eV": {"heaped less flat, for the whole cluster (positive if flat is lower)": {"r²SCAN+rVV10": 0.74, "PBEsol": 1.14, "rev-vdW-DF2": 0.98, "HSE06+D3(BJ)": 0.56}, "binding per atom, against lone adatoms": {"r²SCAN+rVV10": 0.34, "PBEsol": 0.61, "rev-vdW-DF2": 0.75, "HSE06+D3(BJ)": 0.11}, "binding of the last atom, against a lone adatom": {"r²SCAN+rVV10": 0.67, "PBEsol": 1.21, "rev-vdW-DF2": 1.51, "HSE06+D3(BJ)": 0.23}, "energy per atom over the bulk metal": {"r²SCAN+rVV10": 2.74, "PBEsol": 2.77, "rev-vdW-DF2": 2.81}, "binding per atom, against free atoms": {"r²SCAN+rVV10": 3.93, "PBEsol": 4.99, "rev-vdW-DF2": 4.35, "HSE06+D3(BJ)": 3.02}}, "agreement_on_the_sign": {"heaped less flat, for the whole cluster (positive if flat is lower)": "all 4 methods agree", "binding per atom, against lone adatoms": "all 4 methods agree"}, "structures_in_r²SCAN+rVV10": {"surface_cell_ang": [[10.42, 0.0], [-0.04, 10.42]], "flat": {"shape": "a line", "raised_atoms": 0, "distances_between_neighbours_ang": [2.51], "each_atom's_nearest_in_the_slab_ang": ["O 2.02, O 2.07, O 2.18", "O 1.96, O 2.02, O 2.03"], "heights_over_the_clean_slab's_highest_atom_but_H_ang": [-0.38, -0.95], "largest_move_of_a_slab_atom_but_H_ang": 0.72, "bader_charge_e": 1.69, "atoms'_Hirshfeld_moments_muB": [1.8, 0.0], "moment_of_the_cell_muB": 1.9, "work_function_eV": 5.16, "binding_within_the_cluster_lifted_off_and_frozen_eV": 2.35, "binding_of_that_frozen_cluster_to_the_slab_eV": 5.52, "distance_to_its_periodic_image_ang": 8.6, "atoms_from_its_middle_ang": ["Ru 0.98 0.73 0.29", "Ru -0.98 -0.73 -0.29"], "nearest_slab_atoms_ang": ["O -0.36 -0.50 -2.13", "O 0.76 -1.26 0.57", "O -2.70 0.03 -1.05", "O 1.21 2.79 0.25", "O 2.51 0.14 -1.17", "O -2.27 -2.57 -1.25", "W 1.22 -1.36 -1.34", "W -1.46 1.34 -1.85", "O 0.13 2.20 -1.95", "O 0.24 -3.03 -1.52", "W -3.93 -1.54 -0.98", "O -3.94 -1.71 0.71", "O 2.86 2.61 -1.77", "W 1.37 3.68 -1.29"]}, "heaped": {"shape": "a line", "raised_atoms": 1, "distances_between_neighbours_ang": [2.24], "each_atom's_nearest_in_the_slab_ang": ["O 1.95", "O 2.04, O 2.10, O 2.13"], "heights_over_the_clean_slab's_highest_atom_but_H_ang": [1.07, -0.74], "largest_move_of_a_slab_atom_but_H_ang": 0.59, "bader_charge_e": 1.41, "atoms'_Hirshfeld_moments_muB": [2.2, 1.5], "moment_of_the_cell_muB": 3.9, "work_function_eV": 4.68, "binding_within_the_cluster_lifted_off_and_frozen_eV": 2.83, "binding_of_that_frozen_cluster_to_the_slab_eV": 4.3, "distance_to_its_periodic_image_ang": 9.3, "atoms_from_its_middle_ang": ["Ru -0.05 -0.65 0.91", "Ru 0.05 0.65 -0.91"], "nearest_slab_atoms_ang": ["O 0.50 -2.17 -0.20", "O 0.68 2.53 -0.42", "O -0.69 -0.82 -2.21", "O -0.43 1.76 -2.66", "O 1.86 -0.49 -1.86", "W -2.05 0.57 -2.56", "W 0.75 3.22 -2.08", "O 2.25 2.00 -2.49", "W 0.78 -2.16 -1.98"]}}, "states_in_HSE06+D3(BJ)": {"flat": {"moment_of_the_cell_muB": 1.8, "work_function_eV": 5.13}, "heaped": {"moment_of_the_cell_muB": 3.5, "work_function_eV": 4.59}, "clean slab": {"band_edges_from_the_vacuum_on_a_2x2_mesh_through_Gamma_eV": [-9.0, -6.79]}, "D3's_part_of_heaped_less_flat_which_can_jump_with_coordination_eV": 0.14}, "lone_adatom": {"binding_against_the_free_atom_eV": {"r²SCAN+rVV10": 3.6, "PBEsol": 4.39, "rev-vdW-DF2": 3.6, "HSE06+D3(BJ)": 2.9}, "in_r²SCAN+rVV10": {"each_atom's_nearest_in_the_slab_ang": ["O 2.07, O 2.16, O 2.31"], "heights_over_the_clean_slab's_highest_atom_but_H_ang": [-0.28], "largest_move_of_a_slab_atom_but_H_ang": 0.63, "bader_charge_e": 0.94, "atoms'_Hirshfeld_moments_muB": [2.7], "moment_of_the_cell_muB": 2.8, "work_function_eV": 5.9}}, "free_atom's_unpaired_electrons": {"r²SCAN+rVV10": 4.0, "PBEsol": 4.0, "rev-vdW-DF2": 4.0, "HSE06+D3(BJ)": 4.0}, "bulk_metal_cohesive_energy_eV": {"r²SCAN+rVV10": 6.67, "PBEsol": 7.77, "rev-vdW-DF2": 7.16}, "clean_slab_in_r²SCAN+rVV10": {"band_edges_from_the_vacuum_on_a_2x2_mesh_through_Gamma_eV": [-8.25, -6.91]}, "notes_on_the_results": {"doubts": ["An atom of the flat cluster lies 0.9 Å below the slab's highest atom but H, and so in the surface or a hollow of it.", "Under the heaped cluster, a slab atom over 4.5 Å away moved by 0.6 Å, so its energy may include a change of the surface itself.", "An atom of the heaped cluster lies 0.7 Å below the slab's highest atom but H, and so in the surface or a hollow of it.", "The program questioned the state or energy of the lone adatom in HSE06+D3(BJ) (dispersion_reference_change), the flat cluster in HSE06+D3(BJ) (dispersion_reference_change), the heaped cluster in HSE06+D3(BJ) (dispersion_reference_change) and the clean slab in HSE06+D3(BJ) (dispersion_reference_change)."]}, "run_times": ["relaxations with a learned potential, and not DFT, 6 runs (129 to 130 atoms): 1 to 18 s each on one shared H100.", "search for a cluster's structures on the learned potential PET-MAD-S v1.6.0, 2 runs (129 to 130 atoms): 496 to 1,059 s each on 8 vCPUs (AMD EPYC, Intel Xeon).", "search for a cluster's structures on the learned potential PET-OMat-S v1.0.0, 2 runs (129 to 130 atoms): 642 to 1,700 s each on 8 vCPUs (AMD EPYC).", "r²SCAN+rVV10 points of a first look at a cluster, in the DFT code, 16 runs (129 to 130 atoms): 473 to 4,538 s each on 8 vCPUs (AMD EPYC, AMD EPYC 9755, Intel Xeon).", "r²SCAN+rVV10 points of a first look at a cluster (first steps chosen on PET-MAD-S v1.6.0, corrected to them), in the DFT code, 7 runs (129 to 130 atoms): 688 to 893 s each on 8 vCPUs (AMD EPYC, AMD EPYC 9755, Intel Xeon).", "r²SCAN+rVV10 points of a first look at a cluster (first steps chosen on PET-OMat-S v1.0.0, corrected to them), in the DFT code, 6 runs (129 to 130 atoms): 507 to 1,338 s each on 8 vCPUs (AMD EPYC, AMD EPYC 9755, Intel Xeon).", "r²SCAN+rVV10 points that relax a cluster, in the DFT code, 7 runs (129 to 130 atoms): 415 to 2,742 s each on 8 vCPUs (AMD EPYC 9755, Intel Xeon).", "r²SCAN+rVV10 points that relax a cluster (first steps chosen on PET-OMat-S v1.0.0, corrected to them), in the DFT code (130 atoms): 2,432 s on 8 vCPUs (AMD EPYC 9755).", "r²SCAN+rVV10 points that relax a cluster, with the search for lower states, in the DFT code, 4 runs (129 to 130 atoms): 2,172 to 6,187 s each on 16 vCPUs (Intel Xeon).", "r²SCAN+rVV10 points that relax a cluster, with the search for lower states (first steps chosen on PET-OMat-S v1.0.0, corrected to them), in the DFT code (130 atoms): 2,849 s on 16 vCPUs (AMD EPYC).", "search for a cluster's structures at the lone adatom's depth, on the learned potential PET-MAD-S v1.6.0 (130 atoms): 177 s on 16 vCPUs (Intel Xeon).", "search for a cluster's structures at the lone adatom's depth, on the learned potential PET-OMat-S v1.0.0 (130 atoms): 189 s on 16 vCPUs (AMD EPYC).", "r²SCAN+rVV10 points that relax a cluster (first steps chosen on PET-MAD-S v1.6.0, corrected to them), in the DFT code, 2 runs (129 to 130 atoms): 594 to 1,225 s each on 8 vCPUs (Intel Xeon).", "PBEsol points that relax a cluster, with the search for lower states, in the DFT code, 2 runs (129 to 130 atoms): 1,344 to 2,123 s each on 16 vCPUs (AMD EPYC, Intel Xeon 6975P-C).", "rev-vdW-DF2 points that relax a cluster, with the search for lower states, in the DFT code, 2 runs (129 to 130 atoms): 874 to 2,564 s each on 16 vCPUs (AMD EPYC, Intel Xeon).", "HSE06+D3(BJ) single point of a cluster on its slab, with the search for lower states, in the DFT code, 3 runs (129 to 130 atoms): 139 to 252 s each on one H100.", "r²SCAN+rVV10 single points of a cluster lifted off its slab, with the search for lower states, in the DFT code, 2 runs (2 atoms): 242 to 464 s each on 8 vCPUs (Intel Xeon).", "PBEsol points that relax a cluster, with the search for lower states (first steps chosen on PET-OMat-S v1.0.0, corrected to them), in the DFT code (130 atoms): 1,426 s on 16 vCPUs (Intel Xeon).", "rev-vdW-DF2 points that relax a cluster, with the search for lower states (first steps chosen on PET-OMat-S v1.0.0, corrected to them), in the DFT code (130 atoms): 766 s on 16 vCPUs (AMD EPYC).", "r²SCAN+rVV10 relaxation of a clean slab (128 atoms): 417 s on 16 vCPUs (AMD EPYC).", "test of whether clusters break a slab's bonds, on the learned potential PET-MAD-S v1.6.0 (132 atoms): 367 s on 4 vCPUs (AMD EPYC).", "test of whether clusters break a slab's bonds, on the learned potential PET-OMat-S v1.0.0 (132 atoms): 391 s on 4 vCPUs (AMD EPYC).", "drawing of a cluster's random starts, 14 runs (129 to 134 atoms): 3 to 4 s each on 4 vCPUs (AMD EPYC, Intel Xeon).", "PBEsol relaxation of a clean slab, 2 runs (128 atoms): 97 to 376 s each on 16 vCPUs (AMD EPYC).", "rev-vdW-DF2 relaxation of a clean slab, 2 runs (128 atoms): 125 to 245 s each on 16 vCPUs (AMD EPYC, Intel Xeon 6975P-C).", "r²SCAN+rVV10 single point of a clean slab, with the search for lower states, in the DFT code (128 atoms): 325 s on 16 vCPUs (Intel Xeon).", "r²SCAN+rVV10 states of a free atom in the DFT code (1 atoms): 60 s on 8 vCPUs (AMD EPYC).", "r²SCAN+rVV10 relaxation of a bulk metal in the DFT code (2 atoms): 21 s on 8 vCPUs (AMD EPYC).", "r²SCAN+rVV10 single point of a clean slab, for its band edges, in the DFT code (128 atoms): 28 s on 32 vCPUs (Intel Xeon).", "PBEsol single point of a clean slab, with the search for lower states, in the DFT code (128 atoms): 349 s on 16 vCPUs (Intel Xeon).", "PBEsol states of a free atom in the DFT code (1 atoms): 14 s on 8 vCPUs (AMD EPYC).", "PBEsol relaxation of a bulk metal in the DFT code (2 atoms): 10 s on 8 vCPUs (AMD EPYC).", "rev-vdW-DF2 single point of a clean slab, with the search for lower states, in the DFT code (128 atoms): 289 s on 16 vCPUs (AMD EPYC 9755).", "rev-vdW-DF2 states of a free atom in the DFT code (1 atoms): 30 s on 8 vCPUs (AMD EPYC).", "rev-vdW-DF2 relaxation of a bulk metal in the DFT code (2 atoms): 11 s on 8 vCPUs (AMD EPYC).", "HSE06+D3(BJ) single point of a clean slab, with the search for lower states, in the DFT code (128 atoms): 2,137 s on 32 vCPUs (Intel Xeon).", "HSE06+D3(BJ) states of a free atom in the DFT code (1 atoms): 48 s on 8 vCPUs (AMD EPYC).", "HSE06+D3(BJ) single point of a clean slab, for its band edges, in the DFT code (128 atoms): 59 s on 32 vCPUs (AMD EPYC)."]}